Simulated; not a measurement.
{"formula": "CoRu4Ir", "space_group": "Amm2", "property": "magnetic ground state among collinear orders", "method": {"name": "r²SCAN", "program": "dft", "known_error": "On metals of V to Ni other than oxides and halides in our tests, it told rightly whether a magnet has a net moment or is an antiferromagnet in 82 of 96, made strong magnets' net moments 14% too large on average, and gave moments to 13 of 22 that have no magnetic order. Its competing phases and elements may have used any of our builds. Put on one zero, their energies agreed within 0.13 meV per atom in nine of ten, but about one magnetic run in fifty ended in another state."}, "notes": ["The moments are spins alone, and a site's is that within a sphere whose radius is about 0.4 of its atom's shortest bond.", "A label such as Ru1 counts that element's sites, in the structure's order.", "The values with spin–orbit coupling rest on a further run, with no atom moved and the spins started along c. All the others leave it out.", "r²SCAN puts the magnetic metals Cr, Fe and Co too low in energy beside many of their compounds, so one that has been made can seem unstable, most of all where that element is among its competing phases.", "Plain r²SCAN's moments in the antiferromagnetic metals that we tested were about right where the measured ones are large, but 1 to 2 μB too high where those are about 2 μB or less. Plain r²SCAN also gives moments, small or large, to many metals that have no magnetic order."], "caution": "Some of these results are doubtful; see the notes after them.", "values": {"magnetic_order": "antiferromagnetic", "kind_of_order_is_decided_in_this_method": true, "net_moment_μB_per_formula_unit": 0.0, "site_moments_μB": {"Co": [1.73, -1.73], "Ru1": [0.19, -0.19], "Ru2": [0.15, -0.15]}, "with_spin_orbit": {"sizes_of_spin_moments_μB": {"Co": 1.73, "Ru": {"from": 0.0, "to": 0.19}}}, "without_it_on_the_same_k_points": {"sizes_of_spin_moments_μB": {"Co": 1.73, "Ru": {"from": 0.0, "to": 0.19}}}, "list_of_orders": [{"order": "the ground state's order (spins opposed in none of the Co–Co pairs at 2.70 Å, all at 4.24 Å and all at 7.08 Å)", "energy_meV_per_magnetic_atom": -8.8}, {"order": "spins opposed in none of the Co–Co pairs at 2.70 Å, all at 4.24 Å and half at 7.08 Å", "energy_meV_per_magnetic_atom": -5.7}, {"order": "spins opposed in none of the Co–Co pairs at 2.70 Å, half at 4.24 Å and none at 7.08 Å", "energy_meV_per_magnetic_atom": -2.5}, {"order": "spins opposed in none of the Co–Co pairs at 2.70 Å, all at 4.24 Å and none at 7.08 Å", "energy_meV_per_magnetic_atom": -1.4}, {"order": "parallel spins", "energy_meV_per_magnetic_atom": 0}, {"order": "spins opposed in all of the Co–Co pairs at 2.70 Å, none at 4.24 Å and half at 7.08 Å", "energy_meV_per_magnetic_atom": 79}]}, "structure": {"cell": {"a": 4.233, "b": 2.699, "c": 13.893}, "sites": [["Co", "2a", 0, 0, 0], ["Ru", "2a", 0, 0, 0.3354], ["Ru", "2a", 0, 0, 0.6641], ["Ru", "2b", 0.5, 0, 0.1074], ["Ru", "2b", 0.5, 0, 0.4485], ["Ir", "2b", 0.5, 0, 0.7786]], "relaxed_in": "r²SCAN", "starting_structure": "a calculated one from the Alexandria database"}, "ground_state": {"method": "r²SCAN", "program": "dft", "energy_above_hull_meV_per_atom": 87}, "notes_on_the_results": {"notes": ["By their coarse meshes of k-points, the list's energies can be several meV off.", "Spins are parallel out to 2.70 Å, and opposed in all of the Co–Co pairs at 4.23 Å and in all at 5.02 Å. The spins form alternating (102) layers, 3.6 Å apart.", "This is the lowest state found from 11 collinear starts. The list's distances and energies, per Co, are from rougher runs with fewer k-points, on the structure relaxed from parallel spins. With the two compared states relaxed and with the full k-points, this state lies 5.6 meV per Co below parallel spins. The list leaves out further states, from +11.9 up."]}}